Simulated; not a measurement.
{"material": "amorphous Hf₉₂Al₈ oxide", "nominal_atomic_percent": {"Al": 2.7, "Hf": 31.08, "O": 66.22}, "how_its_cells_were_made": "The learned potential PET-MAD-S 1.6 cooled 6 melts of about 100 atoms (starting temperature 4100 to 4500 K) at 91 to 99 K/ps, with its pressure corrected to DFT's, to 45% of their starting temperature, and then to 300 K in a few ps. VASP, in r²SCAN+rVV10 without spin, then relaxed each glass's atoms and volume at 0 K. Springs kept the hot anions from pairing. So fast a quench leaves more disorder than a real glass has, and the composition may really crystallise or unmix.", "cell": "Number 2 of 6. One cell's values scatter about the glass's.", "atoms_in_the_cell": {"Al": 4, "Hf": 30, "O": 66}, "structure": {"method": "A learned potential's quench, last relaxed in r²SCAN+rVV10 by our DFT code.", "cubic_cell_side_angstrom": 10.494, "positions_angstrom": {"Al": [[2.03, 9.28, 7.33], [3.13, 8.82, 3.67], [4.9, 7.66, 6.13], [8.31, 5.99, 8.14]], "Hf": [[8.7, 9.01, 0.62], [4.68, 0.62, 6.09], [6.2, 9.08, 3.9], [9.69, 0.33, 8.63], [10.39, 3.57, 9.78], [1.17, 0.54, 1.06], [2.47, 5.22, 0.91], [9.1, 8.76, 5.75], [7.52, 1.78, 0.62], [5.28, 4.62, 2.18], [6.53, 2.49, 4.21], [5.48, 4.06, 9.36], [2.08, 1.85, 7.97], [4.66, 0.73, 9.61], [9.71, 3.53, 2.99], [7.8, 5.75, 4.88], [2.27, 3.98, 4.28], [0.64, 7.48, 9.98], [8.0, 5.54, 0.66], [10.4, 6.94, 2.81], [7.28, 1.84, 7.72], [9.16, 0.17, 3.19], [5.53, 8.17, 0.89], [6.85, 8.97, 8.29], [10.0, 3.57, 6.27], [1.54, 0.93, 4.46], [1.51, 6.82, 5.65], [3.66, 7.16, 8.89], [4.88, 4.57, 6.3], [4.16, 0.95, 2.33]], "O": [[7.89, 10.1, 4.56], [9.22, 1.92, 7.08], [7.57, 7.69, 4.56], [2.99, 10.03, 5.18], [3.39, 4.95, 2.77], [0.87, 0.19, 7.51], [8.75, 2.27, 9.45], [9.22, 3.81, 1.01], [4.48, 9.21, 2.36], [6.7, 1.46, 5.88], [6.26, 4.56, 4.05], [8.74, 5.5, 2.91], [1.37, 3.65, 0.54], [0.91, 4.93, 5.75], [6.0, 6.16, 5.93], [3.27, 5.36, 5.41], [4.06, 6.88, 0.36], [8.37, 10.04, 7.23], [9.18, 0.48, 1.05], [5.24, 2.67, 2.64], [9.92, 6.92, 4.86], [9.69, 8.83, 9.24], [2.1, 8.49, 8.97], [9.62, 8.81, 2.66], [1.34, 6.85, 1.32], [0.81, 4.83, 3.03], [7.1, 9.13, 2.0], [2.36, 2.08, 6.02], [4.22, 4.28, 0.42], [8.13, 7.56, 7.33], [7.69, 10.45, 9.68], [4.29, 5.22, 8.15], [0.65, 9.26, 0.62], [0.59, 8.31, 6.65], [2.77, 2.21, 3.34], [5.71, 9.28, 6.01], [3.11, 7.73, 6.75], [4.7, 2.77, 5.38], [2.27, 10.27, 2.8], [7.96, 1.94, 2.75], [6.74, 3.84, 0.83], [0.43, 2.78, 4.62], [7.21, 7.91, 10.12], [0.71, 1.46, 9.72], [4.54, 7.86, 4.37], [5.81, 0.37, 7.89], [3.35, 0.09, 7.76], [1.98, 5.97, 9.47], [5.7, 0.8, 0.95], [4.89, 9.19, 9.78], [5.37, 7.64, 7.9], [6.32, 3.59, 7.44], [9.4, 7.06, 0.91], [6.37, 6.33, 1.66], [8.52, 3.58, 4.67], [1.77, 7.63, 3.85], [0.25, 1.49, 2.66], [8.65, 5.05, 6.69], [9.62, 5.56, 9.34], [10.39, 10.27, 4.79], [5.34, 0.53, 4.01], [7.06, 5.4, 9.29], [3.83, 2.47, 8.73], [3.11, 0.85, 0.51], [0.75, 3.43, 7.95], [6.21, 2.17, 9.53]]}}, "density": {"method": "The volume that VASP's r²SCAN+rVV10 gave after the learned potential's quench.", "known_error": "It was 4% from the measured density (root mean square) in 45 oxide glasses and dense films.", "g_per_cm3": 9.37}, "thermal_conductivity": {"method": "Calculated by the harmonic theory of Allen and Feldman, in r²SCAN+rVV10 without spin, by our plane-wave PAW DFT code. That relaxed the cell's atoms again at its volume, to 0.003 eV/Å, and found its force constants by perturbation theory, at 500 eV and Γ. They were interpolated to 4×4×4 wavevectors, with the long-ranged forces of the Born charges. A mode's diffusivity sums its couplings to the others by the heat flux, and we gave that sum's delta function a Gaussian's standard deviation of 1.2 meV, which is four spacings of the lower half of the modes. The modes have Bose–Einstein statistics, and the structure is frozen at every temperature. Anharmonicity, the long free paths of sound waves, any electrons' heat and a film's interfaces are left out.", "known_error": "It usually reads low, and it failed its check on films. For about 55 bulk oxide glasses at room temperature, it gave a median 0.8 of the measured value, and 0.65 to 1.1 for eight in ten. About a quarter of those were measured as diffusivities, which we multiplied by our own heat capacities. For 19 oxide and nitride films the median was 0.8 too, but that range was 0.5 to 1.6, and it predicted the changes between one laboratory's films no better than assuming none. In–Zn and In–Ga–Zn oxides read 0.45 to 0.75, and no oxide of Hf or Zr could be checked. Other temperatures are nearly unchecked, and the cold values can be much lower still, as Si₃N₄'s was at 100 K.", "cautions": ["Some of these results are doubtful; see the notes after them."], "at_300_k_w_per_m_k": 0.911, "along_x_y_and_z_at_300_k_w_per_m_k": [0.888, 0.849, 0.996], "by_temperature_w_per_m_k": {"100 K": 0.42, "150 K": 0.594, "200 K": 0.733, "250 K": 0.836, "300 K": 0.911, "400 K": 1.0, "500 K": 1.06, "600 K": 1.09}, "notes_on_the_results": {"cautions": ["In this cell, some interpolated modes away from Γ are imaginary, and are left out."]}}, "dielectric_response": {"method": "Perturbation theory in r²SCAN+rVV10 by our DFT code, on a shifted 2×2×2 mesh, with the ions' part from the harmonic modes at Γ. One soft mode can dominate that part in a cell.", "known_error": "These weren't themselves checked against measurements. In 356 oxide cells both constants were a median 2% above those of a method in VASP, whose static constant erred by about 25% against measured oxides. That one was 1.6 to 1.8 times too high for five of nine films with much La or Zr, and only 0.4 to 0.6 of the four highest measured constants, those of Nb₂O₅, SrTa₂O₆, LaLuO₃ and a bismuth borate.", "electronic_dielectric_constant": 4.41, "static_dielectric_constant": 21.1, "mean_born_charges_e": {"Al": 3.17, "Hf": 4.99, "O": -2.46}}, "run_times": ["r²SCAN+rVV10 relaxation, perturbation theory with a field and Allen–Feldman sums in our DFT code (100 atoms): 765 s on 16 vCPUs (AMD EPYC)."]}